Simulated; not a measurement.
{"formula": "Pb2InI5", "space_group": "I4/mcm", "property": "Bader charges", "method": {"name": "r²SCAN+rVV10, with Bader's analysis of the density", "program": "our DFT code", "known_error": "In our tests on over 100 crystals, our DFT code's and VASP's mean charges of an element differed by 0.01 e in the median, and by about 0.3 e at most, in perchlorates, where our DFT code's match a calculation with all the electrons."}, "notes": ["A Bader charge is not an oxidation state: in a salt it's usually smaller, and in an alloy it also counts how the atoms share the space.", "Our own script averages the atoms' charges, and gives any maximum of the density on a bond between two like atoms of a non-metal or metalloid to those atoms.", "The values leave out spin–orbit coupling.", "The remaining notes are on the crystal's structure and ground state.", "Without spin–orbit coupling, the gap in r²SCAN+rVV10 of a halide of Tl or Pb is typically about 10% too narrow.", "With spin–orbit coupling a gap in r²SCAN+rVV10 is usually too narrow, so it needn't be nearer the real one than the gap without."], "structure": {"cell": {"a": 8.856, "c": 15.089}, "sites": [["Pb", "8h", 0.1605, 0.6605, 0], ["In", "4a", 0, 0, 0.25], ["I", "4c", 0, 0, 0], ["I", "16l", 0.1565, 0.6565, 0.3575]], "relaxed_in": "r²SCAN+rVV10", "starting_structure": "a calculated one from the Materials Project"}, "values": {"mean_charges_e": {"Pb": 1.02, "In": 0.7, "I": -0.55}, "mean_basin_volumes_Å3": {"Pb": 25.7, "In": 31.2, "I": 42.6}}, "ground_state": {"method": "r²SCAN+rVV10", "program": "our DFT code", "energy_above_hull_meV_per_atom": 16, "magnetic_order": "none"}, "run_times": {"this_property": ["Our DFT code, r²SCAN+rVV10 single point with Bader charges (16 atoms, 75 k-points): 36 s on 4 vCPUs (AMD EPYC)."]}}